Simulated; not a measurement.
{"material": "amorphous Al₆₈Ba₃₂ oxide", "family": "silicate glasses and oxynitrides", "design": {"base": "Al", "second": "Ba", "second_percent": 32, "third": null, "third_percent": 0, "fourth": null, "fourth_percent": 0, "nitrogen": 0}, "nominal_atomic_percent": {"Al": 29.06, "Ba": 13.68, "O": 57.26}, "method": "The learned potential PET-MAD-S 1.6 cooled 6 melts of about 102 atoms (starting temperature 3700 to 4300 K) at 82 to 95 K/ps, with its pressure corrected to DFT's, to 45% of their starting temperature, and then to 300 K in a few ps. r²SCAN+rVV10 then relaxed each glass's atoms and volume at 0 K. Springs kept the hot anions from pairing. So fast a quench leaves more disorder than a real glass has, and the composition may really crystallise or unmix. VASP then calculated the cells in r²SCAN+rVV10 at one k-point, without spin. A cell counts as relaxed if no force is over 0.15 eV/Å. A learned potential proposes how the ions follow a strain or a field, and directions in which it slides are pinned. That can leave one cell's modulus a fifth too high. The moduli are Voigt's averages, an upper bound. Neighbours are counted within 1.32 times the cation's usual distance to its three nearest anions, and their means are over the cations. The mean bond length averages each kind of bond's median. The formation energy is from the elements' crystals and molecules, whose runs had their own cutoff and k-meshes, with no correction. The electrons' responses are plain r²SCAN's. The spectrum is of independent electrons on a finer mesh, with the empty bands raised by HSE06's shift. Tauc's line is fitted where α is 30,000 to 200,000 per cm, and no gap is given where it ends well below the cells' lowest transitions. The index is at 633 nm, from ε∞ in a finite field, with that spectrum's dispersion.", "check_against_measurements": {"summary": "Against measurements on dense films and bulk glasses of oxides and oxynitrides, this method's mean error, and its root-mean-square error in a change, were: density 1% low and 5% (45 cases); Young's modulus 18% low and 21% (29 cases); index 1% high and 3% (34 cases); dielectric constant κ 3% low and 37% (76 cases); Tauc gap 13% low and 23% (31 cases, and 1 with no value). Over amorphous materials of all sorts, they were 1% high and 2% for 50 bond lengths, and 1% high and 13% for 53 coordination numbers. No formation energy or thermal conductivity was compared.", "properties": {"density": {"bar": "met", "least_change_taken_as_resolved": "12%"}, "Young's modulus": {"bar": "missed, with an error in a change of 21% (23% among films), against a bar of 11% and 64% for predicting no change", "least_change_taken_as_resolved": "26%"}, "refractive index": {"bar": "missed, with an error in a change of 4.1% among films, against a bar of 3.5% and 19% for predicting no change", "least_change_taken_as_resolved": "7%"}, "dielectric constant κ": {"bar": "missed, with an error in a change of 37% (45% among films), against a bar of 15% and 90% for predicting no change", "least_change_taken_as_resolved": "45%"}, "Tauc gap": {"bar": "missed, with an error in a change of 23%, against a bar of 9% and 39% for predicting no change", "least_change_taken_as_resolved": "26%"}, "mean bond length": {"bar": "missed, with an error in a change of 2.7% among films, against a bar of 2% and 22% for predicting no change", "least_change_taken_as_resolved": "4%"}, "mean coordination number": {"bar": "missed, with an error in a change of 13% (15% among films), against a bar of 10% and 69% for predicting no change", "least_change_taken_as_resolved": "17%"}}}, "density_g_per_cm3": {"mean": 3.947, "standard_error": 0.026, "cells": 6}, "youngs_modulus_gpa": {"mean": 70.744, "standard_error": 2.423, "cells": 6}, "refractive_index": {"mean": 1.704, "standard_error": 0.004, "cells": 4}, "static_dielectric_constant": {"mean": 11.116, "standard_error": 0.291, "cells": 4}, "tauc_gap_ev": {"mean": 5.41, "standard_error": 0.058, "cells": 4}, "mean_coordination": {"mean": 5.088, "standard_error": 0.025, "cells": 6}, "mean_bond_length_angstrom": {"mean": 2.239, "standard_error": 0.005, "cells": 6}, "formation_energy_ev_per_atom": {"mean": -3.243, "standard_error": 0.007, "cells": 6}, "reuss_lower_bound_on_youngs_modulus_gpa": 61.062, "neighbours": {"Al": {"O": {"number": 4.079, "median_distance_angstrom": 1.766}}, "Ba": {"O": {"number": 7.226, "median_distance_angstrom": 2.804}}, "O": {"Al": {"number": 2.068, "median_distance_angstrom": 1.766}, "Ba": {"number": 1.729, "median_distance_angstrom": 2.804}}}, "spectrum": {"note": "Near and below the gap it includes the defect states that so fast a quench leaves.", "photon_energy_ev": [4.4, 4.9, 5.4, 5.9, 6.4, 6.9, 7.4, 7.9, 8.4], "epsilon_2": [0.0, 0.01, 0.044, 0.141, 0.353, 0.659, 1.123, 1.624, 2.133]}, "notes_on_the_results": {"remarks": ["HSE06's highest filled and lowest empty levels at Γ, which may be a defect's, lie 4.82, 4.68, 4.64, 4.56 eV apart in the cells. It puts the six levels on each side of the gap 1.05 eV further apart, on average, than r²SCAN does.", "Tauc's line is fitted to the cells' mean r²SCAN spectrum of independent electrons, raised by that much, where α is 30,000 to 200,000 cm⁻¹. α first reaches 10,000 cm⁻¹ at 5.60 eV and 100,000 cm⁻¹ at 6.85 eV.", "The cells' own indices are 1.712, 1.693, 1.703, 1.707, and those cells' mean density is 3.972 g/cm³."]}, "run_times": ["melt and quench on the learned potential PET-MAD-S 1.6 (with VASP's single points, to correct its pressure), 6 runs (98 to 103 atoms): 4,924 to 9,856 s each on 4 vCPUs (AMD EPYC).", "r²SCAN+rVV10 relaxation in VASP, 6 runs (98 to 103 atoms): 265 to 1,758 s each on 16 vCPUs (AMD EPYC, Intel Xeon).", "r²SCAN response to a field in VASP, 4 runs (103 atoms): 890 to 1,700 s each on 16 vCPUs (AMD EPYC, Intel Xeon).", "r²SCAN+rVV10 force constants in VASP, 4 runs (103 atoms): 509 to 1,014 s each on 16 vCPUs (AMD EPYC, Intel Xeon).", "r²SCAN+rVV10 elastic constants in VASP, 6 runs (98 to 103 atoms): 784 to 1,134 s each on 16 vCPUs (AMD EPYC, Intel Xeon).", "HSE06 levels in VASP, 4 runs (103 atoms): 227 to 502 s each on 16 vCPUs (AMD EPYC).", "r²SCAN optical spectrum in VASP, 4 runs (103 atoms): 512 to 1,144 s each on 16 vCPUs (AMD EPYC)."]}